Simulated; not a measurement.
{"formula": "NiRu3Rh2", "space_group": "P-1", "property": "relaxed structure and formation energy", "method": {"name": "r²SCAN", "program": "dft", "known_error": "On magnetic metals in our tests, it missed measured formation enthalpies by 0.08 eV per atom and volumes by 2% on average. Its competing phases and elements may have used any of our builds. Put on one zero, their energies agreed within 0.13 meV per atom in nine of ten, but about one magnetic run in fifty ended in another state."}, "notes": ["A learned potential took the relaxation's first steps, and DFT finished it. No distortion of lower symmetry was looked for, except any that an order of spins or orbitals brings, so the crystal may be unstable against one.", "The hull is built from a list of measured and predicted phases of these elements, in the same method. Most of those were relaxed by a learned potential and then loosely by DFT, which in a few left the potential's cell as it was.", "In our tests the cohesive energies of 22 transition metals missed by 0.4 eV per atom on average, and a compound carries its elements' errors in proportion.", "The states at the Fermi level are averaged over about 0.1 eV.", "A label such as Ru1 counts that element's sites, in the structure's order.", "The formation energy is relative to ferromagnetic fcc Ni, hcp Ru and fcc Rh.", "Our list of phases has no other structure of this formula, so none was compared."], "caution": "Some of these results are doubtful; see the notes after them.", "structure": {"cell": {"a": 4.631, "b": 5.027, "c": 6.816, "alpha": 83.46, "beta": 89.94, "gamma": 89.95}, "sites": [["Ni", "2i", 0.0846, 0.4143, 0.335], ["Ru", "2i", 0.0829, 0.7538, 0.9981], ["Ru", "2i", 0.4129, 0.0812, 0.1661], ["Ru", "2i", 0.4129, 0.7482, 0.5024], ["Rh", "2i", 0.0811, 0.0883, 0.6639], ["Rh", "2i", 0.4191, 0.4199, 0.8317]], "relaxed_in": "r²SCAN", "before_relaxation": {"source": "a calculated one from the Alexandria database", "space_group": "P-1", "cell": {"a": 4.681, "b": 5.09, "c": 6.895, "alpha": 83.4, "beta": 89.95, "gamma": 89.96}, "sites": [["Ni", "2i", 0.0852, 0.4138, 0.3347], ["Ru", "2i", 0.0831, 0.7537, 0.9977], ["Ru", "2i", 0.4134, 0.0815, 0.1663], ["Ru", "2i", 0.4126, 0.7482, 0.5024], ["Rh", "2i", 0.0812, 0.0884, 0.6642], ["Rh", "2i", 0.4194, 0.4197, 0.8316]]}}, "values": {"formation_energy_eV_per_atom": 0.063, "energy_above_hull_meV_per_atom": 70, "cohesive_energy_eV_per_atom": 5.67, "band_gap_eV": 0.0, "states_at_fermi_level_per_eV_per_atom": 1.1, "unenhanced_sommerfeld_coefficient_mJ_per_K2_per_mol_of_atoms": 2.59, "density_g_per_cm3": 11.96, "volume_Å3_per_atom": 13.14, "magnetic_order": "ferromagnetic", "kind_of_order_is_decided_in_this_method": false, "net_moment_μB_per_formula_unit": 0.7, "dimensions_of_bonding": 3, "is_polar": false, "nearest_neighbours_Å": {"Ru–Ru": 2.59, "Rh–Rh": 2.61, "Ni–Rh": 2.62, "Ni–Ru": 2.62}, "neighbours": {"Ni": "5 Rh at 2.62 to 2.69 Å, 1 Ni at 2.62 Å and 6 Ru at 2.62 to 2.70 Å [anticuboctahedron]", "Ru1": "5 Ru at 2.59 to 2.68 Å, 2 Ni at 2.63 and 2.70 Å and 5 Rh at 2.63 to 2.70 Å [anticuboctahedron]", "Ru2": "6 Ru at 2.61 to 2.68 Å, 1 Ni at 2.62 Å and 5 Rh at 2.63 to 2.71 Å [anticuboctahedron]", "Ru3": "3 Ni (1 at 2.62, 1 at 2.65 and 1 at 2.67 Å), 4 Ru (2 at 2.63, 1 at 2.65 and 1 at 2.68 Å) and 5 Rh (3 at 2.63, 1 at 2.64 and 1 at 2.69 Å) [anticuboctahedron]", "Rh1": "2 Rh at 2.61 and 2.64 Å, 3 Ni (2 at 2.62 and 1 at 2.64 Å) and 7 Ru at 2.63 to 2.71 Å [anticuboctahedron]", "Rh2": "2 Rh at 2.63 and 2.64 Å, 8 Ru at 2.63 to 2.70 Å and 2 Ni at 2.66 and 2.69 Å [anticuboctahedron]"}, "lowest_mixture_of_other_formulas": [{"formula": "Ru2Rh", "space_group": "Cmcm", "share_of_atoms": 0.625, "formation_energy_eV_per_atom": -0.008, "structure_is_from": "Alexandria"}, {"formula": "Ni4Rh", "space_group": "I4/m", "share_of_atoms": 0.208, "formation_energy_eV_per_atom": -0.002, "structure_is_from": "Alexandria"}, {"formula": "RuRh", "space_group": "P-3m1", "share_of_atoms": 0.167, "formation_energy_eV_per_atom": -0.008, "structure_is_from": "Alexandria"}], "energy_above_that_mixture_meV_per_atom": 70}, "notes_on_the_results": {"notes": ["The magnetic order is undecided, since the lowest states are too close to rank with confidence. DFT often gives a metal weak moments that the real one lacks, so this one's may not be real."]}, "run_times": {"relaxation_and_ground_state": ["The learned potential PET-OMat, first guess at the structure, which DFT may not use (12 atoms): 10 s on 4 vCPUs (Intel Xeon).", "r²SCAN single point (12 atoms, 60 k-points, spin-polarised): 41 s on 4 vCPUs (Intel Xeon).", "r²SCAN single point, 15 runs: from 11 s (12 atoms, 240 k-points, spin-polarised, light settings) to 2.6 min (24 atoms, 270 k-points, spin-polarised) on 16 vCPUs, summing to 15 min.", "r²SCAN relaxation, 4 runs (spin-polarised): from 26 s (12 atoms, 256 k-points, 5 steps) to 3.2 min (24 atoms, 270 k-points, 4 steps) on 16 vCPUs, summing to 4.9 min.", "r²SCAN single point, 9 runs (24 atoms, spin-polarised, light settings): from 50 s (100 k-points) to 3.6 min (108 k-points) on 16 vCPUs, summing to 20 min.", "r²SCAN single point with band energies, 2 runs (12 atoms, 540 k-points, bands at 343 k-points, spin-polarised): 32 to 34 s each on 16 vCPUs (AMD EPYC).", "Together these used 11 vCPU-hours."]}}